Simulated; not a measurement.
{"formula": "Hf7Bi", "space_group": "I4/mmm", "property": "plasma frequency and Fermi velocity", "method": {"name": "r²SCAN", "program": "The DFT code and BoltzTraP2 26.3.1", "known_error": "In our tests on 28 metals, its plasma frequencies missed the measured ones by 13% in the median and were mostly too high, most of all in the magnets Fe and FeSn, at 1.7 and 2.6 times the measured."}, "notes": ["BoltzTraP2 interpolated the bands from 1826 irreducible k-points. The sums over the Fermi surface are at 300 K, without spin–orbit coupling. The plasma frequency is Drude's, unscreened. All electrons are taken to have one mean free path λ, which isn't calculated. Correlations that make electrons heavier are left out."], "values": {"plasma_frequency_eV": 2.96, "rms_fermi_velocity_1e5_m_per_s": 2.88, "resistivity_times_mean_free_path_1e-16_ohm_m2": 17.9, "lowest_plasma_frequency_eV": 2.63, "highest_plasma_frequency_eV": 3.12, "resistivity_times_mean_free_path_along_best_axis_1e-16_ohm_m2": 16.5, "resistivity_times_mean_free_path_along_worst_axis_1e-16_ohm_m2": 21.7}, "structure": {"cell": {"a": 4.392, "c": 18.742}, "sites": [["Hf", "2a", 0, 0, 0], ["Hf", "4e", 0, 0, 0.2524], ["Hf", "8g", 0, 0.5, 0.13], ["Bi", "2b", 0, 0, 0.5]], "relaxed_in": "r²SCAN", "starting_structure": "a calculated one from the Alexandria database"}, "ground_state": {"method": "r²SCAN", "program": "dft", "energy_above_hull_meV_per_atom": 57, "magnetic_order": "none"}, "notes_on_the_results": {"notes": ["The plasma frequency is 3.12 eV in the ab plane and 2.63 along c, with a root mean square of 2.96. On their own k-mesh, these sums have 0.91 states per eV and atom at the Fermi level.", "The resistivity times λ is 16.5 × 10⁻¹⁶ Ω m² in the ab plane and 21.7 along c, with a harmonic mean of 17.9."]}, "run_times": {"this_property": ["r²SCAN single point with band energies, 2 runs (8 atoms, 243 k-points): 39 s (bands at 60 k-points) and 51 s (bands at 108 k-points) on 4 vCPUs (Intel Xeon).", "r²SCAN single point with band energies, 7 runs (8 atoms, 243 k-points): from 18 s (bands at 264 k-points) to 68 s (bands at 1,826 k-points) on 16 vCPUs (Intel Xeon), summing to 4.2 min.", "BoltzTraP2, band interpolation and Boltzmann transport, 5 runs (8 atoms, 8 bands): from 3 s (60 irreducible k-points) to 22 s (1,826 irreducible k-points) on 4 vCPUs (Intel Xeon), summing to 37 s.", "Together these used 76 vCPU-minutes."]}}